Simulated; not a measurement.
{"film": "amorphous InGaZnO₄", "defect": "one added H", "method": "Plane-wave PAW DFT in VASP 6.6.1, with the potentials In_d, Ga_d_GW, Zn, O and H, at 450 eV, in a periodic amorphous cell of about 72 metal atoms, made self-consistent at the one k-point (¼, ¼, ¼). Each run begins with a rough one in PBEsol, which in a charged cell gives a BRMIX warning, as it starts from neutral atoms. Every run is a single point at a structure that r²SCAN relaxed in our DFT code, in a cell that a learned potential had quenched. A defect's structure is a minimum from a search about one site. It needn't be the lowest there, nor its charge the stable one. The cell has one defect for about 100 O, and a uniform background cancels any charge. Its O are matched to the perfect film's by the least movement, which also names any vacant site, and a distance from the defect is from the nearest of that site and its H. r²SCAN and LAK are meta-GGAs, and HSE06 is a screened hybrid. A quadrupole coupling, as NMR sees it, is C_Q = eQV_zz/h, where V_zz is the largest principal value in size of the electric field gradient at the nucleus, with the atoms at rest and no spin. η is that tensor's asymmetry, from 0 to 1, and near 1 the sign of C_Q means little. Q is 2.85783 for ²H, −25.58 for ¹⁷O, 772 for ¹¹⁵In, 107 for ⁷¹Ga and 122 for ⁶⁷Zn, in mb (Pyykkö, Mol. Phys. 116, 1328, 2018), the last good to 8%. The cores are frozen, so their polarisation is left out. The atoms described are any H, any hydroxyl's O, the nearest metal to any H on metal and, where electrons are trapped, the nearby metal or pair of metals whose spheres gain most s electrons in r²SCAN. Beside an H, those must also match the metals that hold the electrons in our DFT code. If that leaves no O or no metal, the most changed one is added, which is that within 4 Å whose 1s level the defect moves most, up or down. In, Ga and Zn count as bonded to O within 2.65, 2.35 and 2.5 Å, and to H within 2.45, 2.2 and 2.25, and H to O within 1.3.", "film's_making": "The film is modelled by 8 cubic, periodic and stoichiometric cells of 168 atoms, with no surface and no hydrogen of their own. A learned potential cooled each from a melt, at 10 K/ps from 1,900 to 700 K, at no pressure. r²SCAN relaxed the cells to zero pressure, though a cube keeps a shear stress of about 1 GPa, and aged them: it put a vacancy (neutral, and +2) or a proton at each O, or a hydride beside each metal atom, relaxed, undid that and relaxed again, and kept any form that was over 0.04 eV lower with no O–O or metal–metal bond. A wider search can still find lower ones. A sputtered or ALD film isn't made so, and its structure may differ.", "known_errors": "Against PySCF's r²SCAN with all electrons in 11 small molecules, the gradients at In, Ga and Zn were on average 10 to 12% too small with the usual potentials, and 2 to 4% with semicore ones, which free the next s and p shells. With either they were about 4% too small at O, and 3% too large at H. In four cells of amorphous InGaZnO₄, semicore potentials raised In's by 10%, Ga's by 9% and Zn's by 4%. No value here is corrected for that. In five defects' cells with the usual potentials, a cutoff of 600 eV or four k-points moved an element's in r²SCAN by under 1% on average. No larger cell was tried, and no second code has repeated a film.", "lab_check": "Against seven measured couplings of Zn, Ga and O in crystalline oxides and hydroxides, r²SCAN's median miss was 20%, which misses our bar of 15%, LAK's 20% and HSE06's 18%. r²SCAN's were 20 to 26% too small at three Ga, 43% at the one Zn, and up to 17% too large at three O. With semicore potentials, which we tried afterwards, its median miss was 18%. We found none at In or H, or in a film.", "series": "Quadrupole couplings: added H atoms in amorphous InGaZnO₄", "cell": {"name": "cell 3, site 72", "atoms_with_no_defect": "In24 Ga24 Zn24 O96", "side_Å": 12.92, "film's_density_g/cm³": 5.84}, "charge": "−1", "hydrogen_is": "H on metal", "atoms_within_4_Å_of_the_defect_or_described_below,_by_their_numbers_in_this_cell,_xyz_in_Å": "H 168: 0.00 0.00 0.00; Ga 30: 1.42 0.66 -0.40; Zn 60: 0.37 -1.28 1.13; O 156: -1.91 0.42 1.60; O 140: 1.71 1.55 1.32; O 95: -0.37 -0.32 -2.65; O 72: 2.36 -0.75 -1.22; O 166: 0.07 -2.78 0.00; In 15: 0.29 -2.15 -1.92; O 117: -2.48 -1.44 -0.93; O 165: 1.68 1.88 -1.67; Zn 71: -1.99 2.16 0.79; O 142: 2.38 -1.22 1.66; O 132: -0.12 -1.39 2.93; O 98: -0.80 3.16 -0.69; Zn 55: -2.35 -0.36 -2.51; In 14: -3.20 -1.07 0.96; Zn 66: 0.52 2.44 2.58; O 119: -3.11 1.66 -0.76; Ga 45: 3.06 0.50 1.98", "about_this_form": ["This form came from a search for H on metal, which usually isn't the lowest at this charge: in r²SCAN a hydroxyl beside a metal–metal bond is often lower.", "The film doesn't go back once this defect is undone, so its changes include a lasting rearrangement."], "nuclei": [{"nucleus": "²H of atom 168", "is": "an H on metal", "neighbours_(and_how_many_O_each_metal_has)": "Ga at 1.61 Å (3 O), Zn at 1.75 Å (3 O); nearest O at 2.53 and 2.66 Å", "C_Q_MHz": {"r²SCAN": 0.056, "LAK": 0.058, "HSE06": 0.057}, "η": {"r²SCAN": 0.62, "LAK": 0.6, "HSE06": 0.65}}, {"nucleus": "¹⁷O of atom 119", "is": "the most changed O within 4 Å", "neighbours_(and_how_many_O_each_metal_has)": "Ga at 1.81 Å (4 O), Zn at 1.97 Å (5 O), In at 2.10 Å (5 O)", "from_the_defect_Å": 3.6, "in_the_perfect_film": "Ga at 1.86 Å (4 O), Zn at 2.03 Å (5 O), Zn at 2.16 Å (5 O), In at 2.26 Å (6 O)", "moved_from_there_Å": 0.46, "in_the_perfect_film_in_r²SCAN": {"C_Q_MHz": -2.71, "η": 0.45}, "C_Q_MHz": {"r²SCAN": -3.54, "LAK": -3.36, "HSE06": -3.7}, "η": {"r²SCAN": 0.85, "LAK": 0.78, "HSE06": 0.87}}, {"nucleus": "⁷¹Ga of atom 30", "is": "the nearest metal to an H on metal", "neighbours": "O at 1.79, 1.89 and 1.96 Å; H at 1.61 Å; nearest metal Zn at 2.68 Å", "from_the_defect_Å": 1.61, "in_the_perfect_film": "O at 1.78, 1.84, 1.85 and 1.90 Å; nearest metal Zn at 2.88 Å", "moved_from_there_Å": 0.77, "in_the_perfect_film_in_r²SCAN": {"C_Q_MHz": 16.9, "η": 0.2}, "C_Q_MHz": {"r²SCAN": 26.2, "LAK": 26.2, "HSE06": 27.0}, "η": {"r²SCAN": 0.9, "LAK": 0.9, "HSE06": 0.89}}], "other_atoms_within_4_Å": {"columns": "the atom (and its neighbours), its distance from the defect in Å, C_Q in MHz in the perfect film in r²SCAN, the same here in r²SCAN, LAK and HSE06, and η here in r²SCAN", "rows": ["Zn 60 (3 O and 1 H, was 4 O) 1.75 17.8 -24.7 -24.8 -25.4 0.66", "O 156 (In2Zn, was In2Zn2) 2.53 3.88 3.98 3.73 4.15 0.28", "O 140 (Ga2Zn, was GaZn3) 2.66 -3.90 5.57 5.22 5.73 0.23", "O 95 (InGaZn, was InGa2Zn) 2.70 3.35 4.04 3.78 4.18 0.61", "O 72 (In2GaZn) 2.76 2.85 2.76 -2.65 2.90 0.98", "O 166 (In2Zn) 2.78 5.89 5.50 5.10 5.73 0.56", "In 15 (5 O) 2.90 -122 151 150 157 0.82", "O 117 (InGaZn) 3.01 5.25 5.23 4.90 5.40 0.14", "O 165 (Ga3) 3.03 5.02 4.84 4.51 5.04 0.31", "Zn 71 (5 O) 3.04 26.1 20.0 20.5 20.4 0.29", "O 142 (InGaZn2) 3.15 -2.95 -2.41 -2.31 -2.48 0.51", "O 132 (In2Zn2) 3.25 2.49 1.73 1.53 1.92 0.92", "O 98 (In2GaZn) 3.34 -1.43 1.42 1.25 1.57 0.34", "Zn 55 (4 O, was 5 O) 3.46 -31.2 25.4 26.0 25.8 0.67", "In 14 (5 O) 3.51 306 321 318 338 0.39", "Zn 66 (4 O) 3.59 -26.0 27.4 28.0 28.0 0.26", "Ga 45 (4 O) 3.68 10.0 -17.1 -17.1 -17.8 0.23"]}, "run_times": ["r²SCAN ground state, with core levels and field gradients, in VASP, 2 runs (168 to 169 atoms): 440 to 858 s each on 16 vCPUs (AMD EPYC, Intel Xeon).", "LAK ground state, with core levels and field gradients, in VASP (169 atoms): 1,031 s on 16 vCPUs (Intel Xeon).", "HSE06 ground state, with core levels and field gradients, in VASP (169 atoms): 4,510 s on 16 vCPUs (Intel Xeon)."]}